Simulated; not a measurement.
{"material": "amorphous Zr₅₄Hf₃₈Ba₈ oxynitride with 50% N", "nominal_atomic_percent": {"Ba": 3.15, "Hf": 14.98, "N": 30.28, "O": 30.28, "Zr": 21.29}, "how_its_cells_were_made": "The learned potential PET-MAD-S 1.6 cooled 6 melts of about 99 atoms (starting temperature 4300 to 4500 K) at 95 to 290 K/ps, with its pressure corrected to DFT's, to 45% of their starting temperature, and then to 300 K in a few ps. VASP, in r²SCAN+rVV10 without spin, then relaxed each glass's atoms and volume at 0 K. Springs kept the hot anions from pairing. So fast a quench leaves more disorder than a real glass has, and the composition may really crystallise or unmix.", "cell": "Number 5 of 6. One cell's values scatter about the glass's.", "atoms_in_the_cell": {"Ba": 3, "Hf": 15, "N": 30, "O": 30, "Zr": 21}, "structure": {"method": "A learned potential's quench, last relaxed in r²SCAN+rVV10 by our DFT code.", "cubic_cell_side_angstrom": 11.096, "positions_angstrom": {"Ba": [[1.32, 10.1, 7.19], [8.39, 6.52, 6.32], [6.25, 1.23, 2.93]], "Hf": [[6.89, 2.96, 6.67], [6.13, 6.65, 11.06], [2.77, 1.8, 5.53], [1.58, 5.01, 5.85], [0.68, 8.65, 1.54], [6.34, 4.17, 9.41], [3.52, 5.68, 2.42], [4.48, 1.69, 8.76], [6.62, 4.75, 3.02], [0.72, 5.31, 0.55], [0.86, 2.62, 8.88], [10.2, 1.61, 6.46], [9.39, 4.34, 9.07], [7.46, 1.45, 10.09], [2.23, 7.89, 4.85]], "N": [[0.33, 3.78, 4.69], [2.3, 4.18, 1.56], [10.13, 2.93, 7.95], [5.06, 3.51, 7.76], [10.09, 8.95, 2.82], [9.56, 0.25, 7.81], [4.99, 4.07, 2.13], [1.62, 1.2, 3.87], [1.94, 5.97, 9.99], [4.17, 0.75, 4.48], [5.04, 7.92, 9.82], [8.1, 9.58, 9.58], [10.96, 3.7, 10.5], [2.93, 2.66, 9.69], [4.82, 5.18, 10.36], [2.86, 6.04, 4.3], [0.98, 0.55, 9.53], [5.64, 2.41, 10.38], [5.71, 9.72, 7.84], [7.7, 4.32, 7.78], [7.61, 8.16, 3.71], [1.39, 4.41, 7.79], [0.87, 7.02, 6.15], [3.39, 6.02, 7.14], [10.3, 6.89, 0.72], [3.69, 8.88, 5.89], [8.12, 3.4, 10.47], [7.0, 10.89, 5.46], [1.71, 9.26, 3.38], [9.26, 0.89, 0.01]], "O": [[1.07, 10.93, 1.47], [5.37, 6.3, 3.72], [6.7, 0.09, 0.35], [8.84, 5.57, 3.9], [3.72, 0.73, 7.08], [4.2, 11.0, 9.92], [10.65, 4.33, 2.06], [10.15, 9.38, 0.19], [6.82, 1.32, 8.12], [2.24, 9.21, 0.14], [8.61, 0.04, 2.8], [8.79, 8.96, 6.37], [10.47, 1.99, 2.65], [1.12, 1.58, 6.83], [3.44, 1.24, 1.35], [3.23, 3.69, 5.35], [7.72, 6.27, 9.91], [10.33, 11.03, 5.08], [8.66, 2.59, 5.42], [6.31, 4.07, 5.0], [7.22, 6.2, 1.73], [10.93, 8.63, 8.93], [5.86, 6.74, 6.58], [8.03, 3.31, 2.44], [6.98, 8.58, 0.89], [4.52, 7.16, 1.32], [2.6, 8.22, 8.66], [1.92, 6.9, 1.47], [10.12, 6.24, 8.7], [4.86, 9.82, 2.8]], "Zr": [[3.12, 7.51, 10.66], [4.01, 3.13, 0.54], [5.92, 9.72, 9.92], [8.52, 9.79, 4.53], [10.24, 10.72, 9.62], [5.88, 8.14, 2.71], [9.03, 7.13, 2.52], [4.66, 5.41, 5.62], [9.58, 2.85, 0.76], [3.24, 4.68, 8.71], [10.97, 0.01, 3.19], [4.96, 10.54, 5.93], [3.02, 10.91, 2.99], [1.01, 6.86, 8.25], [4.5, 7.88, 7.62], [8.43, 10.22, 1.01], [7.79, 10.3, 7.46], [1.16, 3.05, 2.96], [2.39, 0.15, 10.89], [9.51, 3.68, 3.89], [9.4, 7.7, 10.04]]}}, "density": {"method": "The volume that VASP's r²SCAN+rVV10 gave after the learned potential's quench.", "known_error": "It was 4% from the measured density (root mean square) in 45 oxide glasses and dense films.", "g_per_cm3": 7.18}, "thermal_conductivity": {"method": "Calculated by the harmonic theory of Allen and Feldman, in r²SCAN+rVV10 without spin, by our plane-wave PAW DFT code. That relaxed the cell's atoms again at its volume, to 0.003 eV/Å, and found its force constants by perturbation theory, at 500 eV and Γ. They were interpolated to 4×4×4 wavevectors, with the long-ranged forces of the Born charges. A mode's diffusivity sums its couplings to the others by the heat flux, and we gave that sum's delta function a Gaussian's standard deviation of 1.1 meV, which is four spacings of the lower half of the modes. The modes have Bose–Einstein statistics, and the structure is frozen at every temperature. Anharmonicity, the long free paths of sound waves, any electrons' heat and a film's interfaces are left out.", "known_error": "It usually reads low, and it failed its check on films. For about 55 bulk oxide glasses at room temperature, it gave a median 0.8 of the measured value, and 0.65 to 1.1 for eight in ten. About a quarter of those were measured as diffusivities, which we multiplied by our own heat capacities. For 19 oxide and nitride films the median was 0.8 too, but that range was 0.5 to 1.6, and it predicted the changes between one laboratory's films no better than assuming none. In–Zn and In–Ga–Zn oxides read 0.45 to 0.75, and no oxide of Hf or Zr could be checked. Other temperatures are nearly unchecked, and the cold values can be much lower still, as Si₃N₄'s was at 100 K.", "at_300_k_w_per_m_k": 0.785, "along_x_y_and_z_at_300_k_w_per_m_k": [0.818, 0.781, 0.755], "by_temperature_w_per_m_k": {"100 K": 0.404, "150 K": 0.549, "200 K": 0.655, "250 K": 0.731, "300 K": 0.785, "400 K": 0.851, "500 K": 0.888, "600 K": 0.91}}, "dielectric_response": {"method": "Perturbation theory in r²SCAN+rVV10 by our DFT code, on a shifted 2×2×2 mesh, with the ions' part from the harmonic modes at Γ. One soft mode can dominate that part in a cell.", "known_error": "These weren't themselves checked against measurements. In 356 oxide cells both constants were a median 2% above those of a method in VASP, whose static constant erred by about 25% against measured oxides. That one was 1.6 to 1.8 times too high for five of nine films with much La or Zr, and only 0.4 to 0.6 of the four highest measured constants, those of Nb₂O₅, SrTa₂O₆, LaLuO₃ and a bismuth borate.", "electronic_dielectric_constant": 6.07, "static_dielectric_constant": 26.5, "mean_born_charges_e": {"Ba": 2.92, "Hf": 4.75, "N": -3.39, "O": -2.77, "Zr": 5.0}}, "notes_on_the_results": {"remarks": ["1 of the 6 melts showed Bragg peaks at first, and ended amorphous only when cooled again, faster."]}, "run_times": ["r²SCAN+rVV10 relaxation, perturbation theory with a field and Allen–Feldman sums in our DFT code (99 atoms): 758 s on 16 vCPUs (AMD EPYC)."]}